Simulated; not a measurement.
{"formula": "GdFe4Al8", "space_group": "I4/mmm", "property": "surface energy and work function", "of": {"face": "(1 0 1)", "terminations": ["Al, with Al at 0.28 Å and Fe2Al2 at 0.96 Å beneath it as cut", "GdFe2Al2, with Al at 1.21 Å beneath it as cut"]}, "method": {"name": "r²SCAN on a slab", "program": "dft", "known_error": "In our r²SCAN tests on four faces of Fe and Ni, work functions were 0.25 to 1.0 eV too low, and Fe's mean surface energy matched measurement; other magnets' are untested."}, "notes": ["The slab was started in the crystal's magnetic order, and no other was tried at the face.", "The surface stress is rough: in our test on one face of a metal, it went from 0.8 to 1.9 N/m with the mesh and the thickness.", "The moments are sizes, for each element's outermost atoms, however deep those lie. Each is within a sphere whose radius is about 0.4 of its atom's shortest bond, so a change in that bond at the face changes the value by that alone.", "The cut breaks 22.7 Al–Al (2.71 to 3.17 Å), 18.2 Fe–Al (2.53 to 2.64 Å), 11.4 Gd–Al (2.99 to 3.17 Å), 4.5 Fe–Fe (2.50 Å) and 4.5 Gd–Fe (3.33 Å) bonds per nm², for the two new faces together.", "The slab's two sides differ, so its energy and stress are their means, and any pair of numbers is in the order of the terminations.", "The slab is bare and stoichiometric. A learned potential (PET-OMat, with Tb for Gd) chose its cut and starting positions, from which r²SCAN relaxed it, with its middle held. A reconstruction may have been missed, and no other thickness was tried.", "The remaining notes are on the crystal's structure and ground state.", "r²SCAN can give a metal moments that are too large, or that the real one lacks, and can choose the wrong order."], "values": {"mean_surface_energy_J_per_m2": 1.84, "work_function_eV": [4.23, 3.72], "mean_tensile_surface_stress_averaged_over_directions_N_per_m": 0.6, "outer_atoms_move_out_from_slab_middle_A": [{"Al": -0.12}, {"Al": -0.04, "Fe": -0.07, "Gd": 0.09}], "moment_within_spheres_of_topmost_atoms_μB": [{"Fe": 2.31, "Gd": 7.19}, {"Fe": 2.66, "Gd": 7.2}], "their_moment_within_spheres_in_the_crystal_μB": [{"Fe": 2.03, "Gd": 7.19}, {"Fe": 2.03, "Gd": 7.19}]}, "structure": {"cell": {"a": 8.738, "c": 5.001}, "sites": [["Gd", "2a", 0, 0, 0], ["Fe", "8f", 0.25, 0.25, 0.25], ["Al", "8i", 0.3419, 0, 0], ["Al", "8j", 0.2779, 0.5, 0]], "relaxed_in": "r²SCAN", "starting_structure": "a calculated one from the Materials Project", "slab": {"atoms": 39, "thickness_A": 13.0, "surface_cell": {"a": 6.67, "b": 6.67, "gamma": 81.9}}}, "ground_state": {"method": "r²SCAN", "program": "dft", "energy_above_hull_meV_per_atom": 0, "magnetic_order": "ferrimagnetic"}, "notes_on_the_results": {"notes": ["Another cut of this face gives 1.81 J/m², as the mean of its two sides."]}, "run_times": {"this_property": ["The learned potential PET-OMat, first guess at the structure, which DFT may not use (13 atoms): 7 s on 4 vCPUs (Intel Xeon).", "The learned potential PET-OMat, screening and relaxations of candidate slabs, 3 runs (at most 96 atoms): from 55 s (1 face) to 2.8 min (12 faces) on 16 vCPUs (AMD EPYC), summing to 5.1 min.", "r²SCAN relaxation in a fixed cell, 6 runs (spin-polarised, cell with vacuum): from 57 s (26 atoms, 64 k-points, 4 steps) to 2.9 min (39 atoms, 36 k-points, 5 steps) on 16 vCPUs (Intel Xeon), summing to 11 min.", "r²SCAN single point, 10 runs (spin-polarised): from 11 s (13 atoms, 11×11×11 k-mesh) to 4.3 min (39 atoms, 81 k-points, cell with vacuum) on 16 vCPUs, summing to 22 min.", "Together these used 10 vCPU-hours.", "These runs were for 6 cuts of its faces together."]}}